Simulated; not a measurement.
{"formula": "La6Mg2N", "space_group": "Fm-3m", "property": "orbital make-up of the electronic states", "method": {"name": "r²SCAN, with Löwdin's projections of the states", "program": "our DFT code", "known_error": "In our tests on 61 crystals, our DFT code and VASP agreed within 0.05 eV on a centre and 1 point on a share nine times in ten, but another choice of orbitals often changes a share by 10 to 60% of itself, and typically moves a centre by 0.1 eV, or by 0.3 for an early metal's d and 0.7 for a metal's p."}, "notes": ["Our DFT code projects the states on free atoms' orbitals, made orthogonal by Löwdin's method, and our own script averages over energy, so counts and shares are approximate.", "The remaining notes are on the crystal's structure and ground state.", "r²SCAN can give a metal moments that are too large, or that the real one lacks, and can choose the wrong order."], "caution": "The crystal's structure or ground state is in some doubt; see the notes after the results.", "structure": {"cell": {"a": 10.439}, "sites": [["La", "24e", 0.2385, 0, 0], ["Mg", "8c", 0.25, 0.25, 0.25], ["N", "4a", 0, 0, 0]], "relaxed_in": "r²SCAN", "starting_structure": "a calculated one from the Alexandria database"}, "values": {"filled_shells": null, "shares_at_the_fermi_level_percent": null}, "ground_state": {"method": "r²SCAN", "program": "our DFT code", "energy_above_hull_meV_per_atom": 46, "magnetic_order": "ferromagnetic", "kind_of_order_is_decided_in_this_method": false}, "notes_on_the_results": {"notes": ["A run for this analysis departs from the ground state's: a moment differs by 0.20 μB. So one of the two isn't converged, or they are in different states. For that reason its figures, which follow, don't count as the crystal's values. Filled states per atom, of the shells that this analysis covers, with their centre, and in brackets their mean energies around the 10% and the 90% mark: La 5d, 2.3 electrons at −1.08 eV (−3.50 to −0.19); La 4f, 0.1 electrons at −1.38 eV (−3.77 to −0.15); N 2p, 3.7 electrons at −3.74 eV (−4.05 to −3.15). Energies are from the Fermi level, and states are counted down to −12 eV. A shell may have gaps between its marks, and a little weight in a distant band can pull either one far out. The d shell of La is wide enough to take in part of its neighbours' states, so its count can be too high. The f shell of La is empty in the free atom, so what is counted in it is mixed in from other states, and depends much on the projection.", "A run for this analysis departs from the ground state's: a moment differs by 0.20 μB. So one of the two isn't converged, or they are in different states. For that reason its figures, which follow, don't count as the crystal's values. States at the Fermi level, per eV and per atom of each element: La 5d 1.000, La 4f 0.088 and N 2p 0.091. So the states there are 76% La 5d, 7% La 4f, 1% N 2p and 16% in other orbitals. The d shell of La is wide enough to take in part of its neighbours' states, so its share can be too high. The f shell of La is empty in the free atom, so its share depends much on the projection. All the states, of both spins, per eV and atom: 0.874 at the Fermi level. Below it they average 1.151 over 0.3 eV and 1.062 over 1.5 eV, and above it 0.908 and 1.368. Within 1.5 eV of the Fermi level, and averaged over about 0.1 eV, that density is highest (1.76) at −0.85 eV, and stays above half of that from −1.08 to −0.63 eV. It is lowest (0.39) at the lower end of that range.", "The remaining notes are on the crystal's structure and ground state.", "The magnetic order is undecided, since a rougher run with opposed spins, which are slight within the atomic spheres, ended near or below parallel spins and wasn't followed up."]}, "run_times": {"this_property": ["Our DFT code, r²SCAN single point with density of states, 2 runs (9 atoms, 11×11×11 k-mesh for the density of states, spin-polarised): 28 s (6×6×6 k-mesh) and 42 s (9×9×9 k-mesh) on 16 vCPUs (AMD EPYC)."]}}